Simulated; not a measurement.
{"material": "amorphous SiO₂/largely crystalline HfO₂ with an oxide layer of 50% Al and 50% Y", "family": "dipole layers between amorphous silica and largely crystalline hafnia", "design": {"dopant": "Y", "codopant": "Al", "share": 50}, "added_cations_1e14_per_cm2": {"Al": 3.63, "Y": 3.63}, "method": "Learned potentials made this structure. NEP89 quenched the two films, and PET-MAD relaxed them, and then, with every mass set to 25 u, melted the middle of the stack at 5000 K, held it at 3200 K for 4.5 ps, cooled it to 1400 K in 9 ps and then to 100 K, and relaxed it. r²SCAN at 500 eV (PAW, Γ point, dipole correction) then relaxed it for up to 12 steps, towards 0.12 eV/Å. Atoms tagged 0 stayed where the potentials put them, and those tagged 2 moved as one body. The undoped stacks' and crystalline oxides' values were calculated beforehand in the DFT code, with the same PAW files. A threshold shift is the vacuum step of a blank, which is the same stack with a layer of HfO₂, less this stack's.", "check_against_measurements": "This method missed its check: for six elements, differences between mean shifts were 0.32 V off, where 0.25 was allowed and predicting no change gives 0.44. That supports a large change's direction, and not its size. The other quantities are unchecked. Measured with Al alone, in other stacks: +40 mV for each 10¹⁴/cm² (Suarez-Segovia et al., IEEE Electron Device Letters), and +0.12 V for 0.56 nm of its oxide (Zheng et al., IEEE Transactions on Electron Devices, 2022). Measured with Y alone, in other stacks: −0.14 V for 0.1 nm of its oxide, and −0.22 V for 0.7 nm (Zheng et al., IEEE Transactions on Electron Devices, 2022).", "limits": "There is no silicon channel, gate metal or fixed charge, and the layer was put at the interface by hand. The potentials have no explicit long-range electrostatics. PET-MAD's energies favour large dipoles more than r²SCAN's do, so it probably exaggerates differences between layers. The slab's free faces can set its gap. The melt's height is fixed by an assumed volume for each oxide, which the added thickness mostly repeats.", "note": "This is one small glass. Its step scatters from glass to glass by 0.6 to 1.2 V, depending on the layer, so only the mean of many is a prediction. A state's shares are as the DFT code divides it among the atoms, and another division would give other shares.", "zero_of_the_shifts": "The blank only adds HfO₂ to HfO₂, which should shift nothing, yet its vacuum step lies 0.26 ± 0.05 V from that of the stack with no layer, for an unknown cause. So the zero of these shifts is unsure by about that much, and those from the blank were mostly more negative than the measured ones. This layer's mean shift is negative from the blank and positive from the stack with no layer, so the calculation doesn't show which way it moves a threshold.", "threshold_shift_of_all_cells_V": {"mean": -0.181, "standard_error": 0.07, "cells": 128, "mean_from_the_stack_with_no_layer": 0.084}, "r2SCAN": {"vacuum_step_hafnia_less_silica_eV": -0.918, "slab_gap_eV": 4.074, "highest_filled_state_shares": {"O": 0.95, "Si": 0.0, "Hf": 0.03, "Al": 0.02, "Y": 0.01}, "lowest_empty_state_shares": {"O": 0.42, "Si": 0.01, "Hf": 0.54, "Al": 0.01, "Y": 0.02}, "threshold_shift_V": -0.032, "largest_force_left_eV_per_angstrom": 0.048, "dopants": {"Al": {"effective_coordination_number": 4.16, "oxygen_bond_angstrom": 1.813, "share_of_its_oxygens_on_Si": 0.56, "share_of_its_oxygens_on_Hf": 0.56}, "Y": {"effective_coordination_number": 5.23, "oxygen_bond_angstrom": 2.278, "share_of_its_oxygens_on_Si": 0.26, "share_of_its_oxygens_on_Hf": 0.79}}, "Si_O_Si_bridges": 40, "oxygens_on_one_Si": 16, "O_O_bonds": 0}, "structure_from_the_learned_potentials": {"cell_angstrom": [10.5, 10.5, 29.0], "elements": "O O O O Si O O Si O O O Si O O Si O O Si O O O O O O O O O O Si O Si O Si O O Si O Si O O O O Si O Si O O Si O O Si Si Si O O Si O O O O O Si Si O Si Si O Si Si Si O O O O O O O O O O Hf Hf Hf Hf Hf O Hf O O Hf Hf O O O O O O O O Hf O O O Hf Hf O Hf O O Hf Hf O Hf O O Hf O O O O O O Hf O O Hf Hf Hf O O Hf Hf Hf O Hf O O O O O O O O O O Al Al O O O O Al O Y O O Y O O Y O Al O Y", "tags": "01000010101100001000110010110110011101110110101010101000111111100011011021212121222121112212122222112212122111122221211112211211211122221111122111111111111111111111", "positions_angstrom": [[1.927, 1.31, 7.838], [6.581, 9.136, 11.635], [3.949, 4.829, 6.067], [0.362, 1.265, 5.717], [1.901, 1.433, 6.205], [4.692, 8.739, 5.582], [5.854, 6.624, 11.851], [2.369, 4.428, 6.197], [6.404, 6.827, 14.93], [0.579, 6.617, 7.64], [10.028, 9.725, 12.458], [5.304, 8.119, 11.526], [9.398, 4.539, 7.418], [5.057, 4.369, 8.267], [8.849, 8.543, 6.262], [2.846, 0.21, 5.69], [0.15, 4.14, 11.884], [0.757, 1.27, 8.954], [10.086, 7.746, 5.541], [2.122, 8.178, 6.062], [2.536, 3.605, 13.901], [8.33, 5.776, 11.975], [7.41, 8.107, 5.629], [7.438, 3.297, 8.643], [5.052, 2.574, 10.125], [5.612, 6.641, 6.876], [4.648, 8.212, 10.019], [4.374, 8.381, 12.797], [5.364, 5.053, 6.836], [2.816, 4.223, 11.441], [3.59, 4.262, 12.876], [6.166, 9.104, 7.701], [8.04, 3.655, 7.166], [1.139, 2.47, 9.998], [9.443, 6.02, 9.52], [8.75, 7.445, 9.248], [9.86, 1.13, 8.15], [1.855, 2.496, 14.905], [2.785, 2.824, 16.183], [0.948, 5.039, 9.737], [2.357, 2.89, 5.643], [8.378, 0.311, 10.64], [7.086, 6.024, 10.983], [6.804, 4.389, 6.355], [1.316, 3.875, 10.794], [1.598, 4.3, 7.652], [1.705, 1.095, 14.062], [5.981, 8.136, 6.393], [6.407, 1.278, 11.871], [1.528, 5.65, 5.442], [6.778, 0.048, 10.872], [9.491, 1.085, 6.562], [6.003, 3.653, 9.369], [8.904, 10.156, 6.111], [3.611, 9.394, 7.888], [0.962, 7.053, 6.123], [4.984, 3.384, 12.671], [9.396, 8.469, 10.284], [7.23, 7.081, 9.732], [0.512, 0.051, 10.04], [6.507, 4.6, 10.554], [4.985, 2.04, 11.676], [4.492, 10.396, 15.959], [8.875, 8.168, 7.836], [4.966, 9.235, 8.78], [0.256, 5.11, 8.156], [1.999, 9.331, 12.305], [0.759, 8.451, 12.802], [3.306, 9.262, 6.289], [9.739, 9.921, 10.824], [5.711, 10.49, 9.627], [8.444, 2.309, 6.342], [2.389, 6.646, 23.496], [5.462, 1.091, 15.542], [2.385, 1.397, 23.499], [10.307, 6.139, 17.57], [5.887, 9.086, 23.555], [5.611, 4.046, 15.971], [4.134, 1.436, 21.545], [5.382, 9.006, 16.196], [9.388, 5.275, 22.025], [4.137, 2.69, 23.129], [0.638, 7.938, 23.126], [1.025, 7.209, 16.142], [7.636, 7.939, 23.126], [7.449, 8.213, 17.788], [0.424, 6.751, 19.378], [10.302, 3.005, 18.5], [7.636, 1.439, 21.544], [0.637, 2.688, 23.127], [0.873, 1.698, 19.363], [2.388, 9.087, 23.558], [3.817, 8.393, 18.635], [0.639, 4.16, 21.738], [0.633, 1.438, 21.543], [2.388, 3.838, 23.556], [9.386, 6.643, 23.497], [7.634, 6.689, 21.542], [1.355, 8.185, 17.941], [7.986, 6.899, 16.216], [5.885, 6.645, 23.496], [9.387, 3.834, 23.55], [2.573, 2.672, 19.421], [2.39, 0.025, 22.03], [3.422, 4.794, 15.905], [5.887, 1.396, 23.499], [5.887, 5.275, 22.026], [4.146, 5.465, 13.87], [2.313, 5.937, 19.854], [7.761, 6.884, 19.451], [4.167, 6.583, 19.431], [7.637, 9.412, 21.739], [5.887, 0.025, 22.029], [9.388, 9.083, 23.55], [5.888, 3.837, 23.553], [5.964, 4.219, 18.021], [4.135, 6.686, 21.54], [9.432, 8.129, 19.463], [5.833, 0.163, 19.895], [2.696, 0.151, 19.885], [5.949, 7.833, 19.745], [4.137, 4.16, 21.739], [4.137, 7.937, 23.127], [7.189, 0.268, 17.773], [3.611, 9.852, 14.711], [7.638, 2.69, 23.127], [7.392, 1.476, 19.361], [7.281, 1.637, 16.065], [4.137, 9.41, 21.74], [5.864, 5.324, 19.852], [4.61, 7.735, 14.673], [5.724, 9.247, 18.366], [9.389, 0.025, 22.027], [0.641, 9.411, 21.74], [2.388, 5.275, 22.026], [7.637, 4.161, 21.738], [9.563, 8.095, 16.11], [8.546, 5.199, 15.359], [5.449, 2.555, 19.143], [9.21, 0.574, 19.716], [0.959, 0.214, 17.983], [9.388, 1.393, 23.499], [0.636, 6.686, 21.542], [9.346, 5.567, 19.966], [0.944, 8.143, 14.37], [2.452, 9.67, 18.352], [3.95, 1.666, 19.738], [3.829, 0.086, 17.432], [3.202, 7.002, 15.819], [3.787, 1.092, 12.125], [0.396, 7.105, 12.019], [2.883, 0.015, 13.18], [7.431, 5.662, 17.804], [9.732, 1.255, 13.989], [7.597, 2.839, 17.695], [0.273, 2.762, 15.158], [9.45, 9.682, 17.743], [7.901, 2.578, 14.411], [4.191, 5.288, 17.771], [10.034, 4.138, 16.758], [1.444, 5.214, 15.946], [10.034, 5.749, 11.314], [8.897, 0.483, 15.76], [6.833, 4.589, 14.155]]}, "structure_after_r2SCAN": {"cell_angstrom": [10.5, 10.5, 29.0], "elements": "O O O O Si O O Si O O O Si O O Si O O Si O O O O O O O O O O Si O Si O Si O O Si O Si O O O O Si O Si O O Si O O Si Si Si O O Si O O O O O Si Si O Si Si O Si Si Si O O O O O O O O O O Hf Hf Hf Hf Hf O Hf O O Hf Hf O O O O O O O O Hf O O O Hf Hf O Hf O O Hf Hf O Hf O O Hf O O O O O O Hf O O Hf Hf Hf O O Hf Hf Hf O Hf O O O O O O O O O O Al Al O O O O Al O Y O O Y O O Y O Al O Y", "tags": "01000010101100001000110010110110011101110110101010101000111111100011011021212121222121112212122222112212122111122221211112211211211122221111122111111111111111111111", "positions_angstrom": [[1.927, 1.31, 7.838], [6.537, 9.109, 11.605], [3.949, 4.829, 6.067], [0.362, 1.265, 5.717], [1.901, 1.433, 6.205], [4.692, 8.739, 5.582], [5.78, 6.601, 11.807], [2.369, 4.428, 6.197], [6.058, 6.931, 14.795], [0.579, 6.617, 7.64], [9.875, 9.766, 12.396], [5.246, 8.103, 11.481], [9.398, 4.539, 7.418], [5.057, 4.369, 8.267], [8.849, 8.543, 6.262], [2.846, 0.21, 5.69], [0.047, 4.156, 11.831], [0.757, 1.27, 8.954], [10.086, 7.746, 5.541], [2.122, 8.178, 6.062], [2.291, 3.672, 13.737], [8.236, 5.81, 11.935], [7.41, 8.107, 5.629], [7.438, 3.297, 8.643], [5.034, 2.538, 10.071], [5.612, 6.641, 6.876], [4.638, 8.175, 9.964], [4.235, 8.413, 12.656], [5.364, 5.053, 6.836], [2.725, 4.247, 11.298], [3.412, 4.276, 12.754], [6.166, 9.104, 7.701], [8.04, 3.655, 7.166], [1.075, 2.471, 9.988], [9.386, 6.058, 9.528], [8.66, 7.453, 9.236], [9.86, 1.13, 8.15], [1.512, 2.549, 14.677], [2.388, 2.847, 15.993], [0.876, 5.05, 9.707], [2.357, 2.89, 5.643], [8.272, 0.425, 10.68], [7.01, 6.01, 10.928], [6.804, 4.389, 6.355], [1.214, 3.885, 10.752], [1.598, 4.3, 7.652], [1.384, 1.191, 13.78], [5.981, 8.136, 6.393], [6.213, 1.219, 11.922], [1.528, 5.65, 5.442], [6.685, 0.054, 10.892], [9.491, 1.085, 6.562], [5.992, 3.63, 9.357], [8.904, 10.156, 6.111], [3.611, 9.394, 7.888], [0.962, 7.053, 6.123], [4.791, 3.371, 12.604], [9.178, 8.55, 10.266], [7.132, 7.027, 9.645], [0.432, 0.053, 10.022], [6.456, 4.552, 10.578], [4.834, 2.027, 11.614], [4.091, 10.512, 15.722], [8.875, 8.168, 7.836], [4.966, 9.235, 8.78], [0.256, 5.11, 8.156], [1.834, 9.332, 12.104], [0.594, 8.514, 12.684], [3.306, 9.262, 6.289], [9.615, 9.982, 10.775], [5.659, 10.497, 9.623], [8.444, 2.309, 6.342], [1.917, 6.724, 23.208], [5.05, 1.193, 15.256], [1.913, 1.475, 23.211], [9.811, 6.23, 17.268], [5.414, 9.164, 23.267], [5.231, 4.076, 15.755], [3.662, 1.514, 21.257], [4.996, 9.134, 15.982], [8.915, 5.353, 21.737], [3.665, 2.768, 22.841], [0.166, 8.016, 22.839], [0.664, 7.263, 15.943], [7.164, 8.017, 22.839], [7.054, 8.31, 17.523], [-0.041, 6.81, 19.109], [9.866, 3.052, 18.207], [7.164, 1.517, 21.256], [0.165, 2.766, 22.84], [0.43, 1.75, 19.075], [1.915, 9.165, 23.271], [3.388, 8.469, 18.335], [0.166, 4.238, 21.451], [0.161, 1.516, 21.255], [1.915, 3.916, 23.269], [8.913, 6.721, 23.209], [7.162, 6.766, 21.254], [0.94, 8.235, 17.722], [7.688, 6.973, 16.009], [5.413, 6.723, 23.209], [8.915, 3.912, 23.262], [2.119, 2.733, 19.166], [1.917, 0.103, 21.742], [3.046, 4.831, 15.694], [5.414, 1.474, 23.211], [5.414, 5.353, 21.738], [3.916, 5.512, 13.695], [1.857, 6.016, 19.564], [7.318, 6.967, 19.183], [3.713, 6.664, 19.15], [7.164, 9.49, 21.451], [5.415, 0.103, 21.741], [8.915, 9.161, 23.262], [5.415, 3.915, 23.266], [5.562, 4.298, 17.793], [3.662, 6.764, 21.252], [8.999, 8.2, 19.201], [5.375, 0.249, 19.618], [2.232, 0.21, 19.604], [5.5, 7.908, 19.466], [3.664, 4.238, 21.452], [3.664, 8.015, 22.839], [6.742, 0.368, 17.498], [3.236, 9.92, 14.488], [7.165, 2.768, 22.84], [6.956, 1.556, 19.09], [6.851, 1.765, 15.824], [3.665, 9.488, 21.452], [5.415, 5.409, 19.589], [4.269, 7.817, 14.544], [5.304, 9.333, 18.112], [8.916, 0.103, 21.739], [0.168, 9.489, 21.452], [1.915, 5.352, 21.739], [7.164, 4.239, 21.45], [9.22, 8.214, 15.82], [8.199, 5.285, 15.11], [5.008, 2.63, 18.882], [8.765, 0.639, 19.437], [0.536, 0.272, 17.675], [8.915, 1.471, 23.212], [0.164, 6.764, 21.254], [8.882, 5.63, 19.677], [0.768, 8.289, 14.254], [2.024, 9.743, 18.075], [3.504, 1.734, 19.452], [3.416, 0.195, 17.188], [2.846, 7.019, 15.623], [3.562, 1.139, 11.945], [0.259, 7.133, 11.959], [2.578, 0.11, 12.964], [7.006, 5.742, 17.551], [9.329, 1.352, 13.777], [7.189, 2.932, 17.476], [-0.07, 2.84, 14.878], [9.009, 9.771, 17.463], [7.545, 2.706, 14.208], [3.776, 5.329, 17.541], [9.643, 4.193, 16.467], [1.066, 5.258, 15.75], [9.92, 5.764, 11.298], [8.467, 0.602, 15.528], [6.457, 4.728, 13.96]]}, "run_times": ["melt and quench of 2 cells with the learned potential PET-MAD, 64 runs (164 atoms): 1,967 to 5,320 s each on 4 vCPUs (AMD EPYC, Intel Xeon).", "r²SCAN relaxation, 128 runs (164 atoms): 101 to 835 s each on 16 vCPUs (AMD EPYC, Intel Xeon).", "HSE06 single point, 4 runs (164 atoms): 487 to 615 s each on 16 vCPUs (AMD EPYC)."]}